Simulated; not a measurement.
{"formula": "NH4CsF2", "space_group": "Pnma", "property": "infrared spectrum", "method": {"name": "r²SCAN, from the harmonic vibrations at Γ and the Born charges", "program": "dft", "known_error": "In our tests of r²SCAN on 200 measured infrared and Raman lines of 41 crystals, half of the frequencies were within 1.6% and nine in ten within 7%, soft ones worst, but no intensity was compared with a measurement."}, "notes": ["By symmetry, the optical modes are 15Ag + 9B1g + 15B2g + 9B3g, seen in Raman spectra alone; 14B1u + 8B2u + 14B3u, seen in infrared spectra alone; and 9Au, seen in neither.", "Only a few kinds of bond are examined in naming a mode's motion, so it may also stretch others.", "The lines are at their harmonic, transverse frequencies. Stability away from Γ wasn't calculated. Intensities are areas, averaged over directions and for a mole of the formula as it's written. A relative one has the largest as 100, and is null where symmetry forbids the line. Brackets give the direction of the field that is absorbed. Only the main shares of the kinetic energy are given.", "Harmonic stretches of bonds to H lie several per cent above the real ones.", "The remaining notes are on the crystal's structure and ground state.", "The gap in r²SCAN is typically 20 to 30% too narrow, by our tests."], "structure": {"cell": {"a": 7.189, "b": 4.139, "c": 13.622}, "sites": [["Cs", "4c", 0.1084, 0.25, 0.1444], ["N", "4c", 0.3574, 0.25, 0.8934], ["H", "4c", 0.2658, 0.25, 0.8331], ["H", "4c", 0.4895, 0.25, 0.8639], ["H", "8d", 0.1698, 0.545, 0.4361], ["F", "4c", 0.1365, 0.25, 0.7398], ["F", "4c", 0.2593, 0.25, 0.4984]], "relaxed_in": "r²SCAN", "starting_structure": "a calculated one from the Materials Project"}, "values": {"infrared_active_lines": 36, "strongest_line_cm-1": 2871, "its_intensity_km_per_mol": 1909, "total_intensity_km_per_mol": 7002, "highest_polar_longitudinal_frequency_cm-1": 3269, "lines": [{"frequency_cm-1": 32, "symmetry": "Ag", "relative_intensity": null, "raman_active": true, "kinetic_energy": "Cs 82%"}, {"frequency_cm-1": 36, "symmetry": "B1g", "relative_intensity": null, "raman_active": true, "kinetic_energy": "Cs 87%"}, {"frequency_cm-1": 40, "symmetry": "Au", "relative_intensity": null, "raman_active": false, "kinetic_energy": "Cs 85%"}, {"frequency_cm-1": 43, "symmetry": "B1u (∥ c)", "relative_intensity": 0, "raman_active": false, "kinetic_energy": "Cs 67%, F 28%"}, {"frequency_cm-1": 47, "symmetry": "B3g", "relative_intensity": null, "raman_active": true, "kinetic_energy": "Cs 94%"}, {"frequency_cm-1": 53, "symmetry": "B2g", "relative_intensity": null, "raman_active": true, "kinetic_energy": "Cs 91%"}, {"frequency_cm-1": 54, "symmetry": "B3u (∥ a)", "relative_intensity": 0, "raman_active": false, "kinetic_energy": "Cs 93%"}, {"frequency_cm-1": 54, "symmetry": "Ag", "relative_intensity": null, "raman_active": true, "kinetic_energy": "Cs 94%"}, {"frequency_cm-1": 58, "symmetry": "B2g", "relative_intensity": null, "raman_active": true, "kinetic_energy": "Cs 95%"}, {"frequency_cm-1": 81, "symmetry": "Au", "relative_intensity": null, "raman_active": false, "kinetic_energy": "F 50%, N 31%"}, {"frequency_cm-1": 81, "symmetry": "Ag", "relative_intensity": null, "raman_active": true, "kinetic_energy": "F 69%, N 19%"}, {"frequency_cm-1": 82, "symmetry": "B3u (∥ a)", "relative_intensity": 1, "raman_active": false, "kinetic_energy": "F 78%, Cs 15%"}, {"frequency_cm-1": 84, "symmetry": "B1g", "relative_intensity": null, "raman_active": true, "kinetic_energy": "F 50%, N 40%"}, {"frequency_cm-1": 84, "symmetry": "B1u (∥ c)", "relative_intensity": 1, "raman_active": false, "kinetic_energy": "F 67%, Cs 32%"}, {"frequency_cm-1": 86, "symmetry": "B3g", "relative_intensity": null, "raman_active": true, "kinetic_energy": "F 51%, N 37%"}, {"frequency_cm-1": 86, "symmetry": "B2u (∥ b)", "relative_intensity": 0, "raman_active": false, "kinetic_energy": "F 41%, N 31%, Cs 20%"}, {"frequency_cm-1": 100, "symmetry": "B1u (∥ c)", "relative_intensity": 0, "raman_active": false, "kinetic_energy": "F 45%, Cs 28%, N 21%"}, {"frequency_cm-1": 100, "symmetry": "Au", "relative_intensity": null, "raman_active": false, "kinetic_energy": "F 91%"}, {"frequency_cm-1": 100, "symmetry": "B3g", "relative_intensity": null, "raman_active": true, "kinetic_energy": "F 94%"}, {"frequency_cm-1": 101, "symmetry": "B2g", "relative_intensity": null, "raman_active": true, "kinetic_energy": "F 57%, N 28%"}, {"frequency_cm-1": 107, "symmetry": "B2u (∥ b)", "relative_intensity": 3, "raman_active": false, "kinetic_energy": "F 90%"}, {"frequency_cm-1": 107, "symmetry": "B2g", "relative_intensity": null, "raman_active": true, "kinetic_energy": "F 94%"}, {"frequency_cm-1": 107, "symmetry": "B1g", "relative_intensity": null, "raman_active": true, "kinetic_energy": "F 87%"}, {"frequency_cm-1": 115, "symmetry": "Ag", "relative_intensity": null, "raman_active": true, "kinetic_energy": "F 76%"}, {"frequency_cm-1": 115, "symmetry": "B3u (∥ a)", "relative_intensity": 0, "raman_active": false, "kinetic_energy": "F 53%, N 26%"}, {"frequency_cm-1": 124, "symmetry": "B3u (∥ a)", "relative_intensity": 2, "raman_active": false, "kinetic_energy": "F 90%"}, {"frequency_cm-1": 140, "symmetry": "Ag", "relative_intensity": null, "raman_active": true, "kinetic_energy": "F 86%"}, {"frequency_cm-1": 176, "symmetry": "B3u (∥ a)", "relative_intensity": 0, "raman_active": false, "kinetic_energy": "F 57%, N 31%"}, {"frequency_cm-1": 177, "symmetry": "B2g", "relative_intensity": null, "raman_active": true, "kinetic_energy": "F 79%"}, {"frequency_cm-1": 180, "symmetry": "B1u (∥ c)", "relative_intensity": 4, "raman_active": false, "kinetic_energy": "F 84%"}, {"frequency_cm-1": 182, "symmetry": "Ag", "relative_intensity": null, "raman_active": true, "kinetic_energy": "F 75%, N 16%"}, {"frequency_cm-1": 204, "symmetry": "B1u (∥ c)", "relative_intensity": 1, "raman_active": false, "kinetic_energy": "N 50%, F 36%", "motion": "shifts NH₄ groups"}, {"frequency_cm-1": 214, "symmetry": "B2g", "relative_intensity": null, "raman_active": true, "kinetic_energy": "F 49%, N 41%"}, {"frequency_cm-1": 262, "symmetry": "B2u (∥ b)", "relative_intensity": 14, "raman_active": false, "kinetic_energy": "F 48%, N 40%"}, {"frequency_cm-1": 263, "symmetry": "B3g", "relative_intensity": null, "raman_active": true, "kinetic_energy": "F 48%, N 40%"}, {"frequency_cm-1": 263, "symmetry": "B1g", "relative_intensity": null, "raman_active": true, "kinetic_energy": "F 49%, N 39%"}, {"frequency_cm-1": 263, "symmetry": "Au", "relative_intensity": null, "raman_active": false, "kinetic_energy": "F 48%, N 40%"}, {"frequency_cm-1": 292, "symmetry": "B3u (∥ a)", "relative_intensity": 9, "raman_active": false, "kinetic_energy": "F 52%, N 37%"}, {"frequency_cm-1": 292, "symmetry": "B1u (∥ c)", "relative_intensity": 9, "raman_active": false, "kinetic_energy": "N 45%, F 40%", "motion": "shifts NH₄ groups"}, {"frequency_cm-1": 300, "symmetry": "Ag", "relative_intensity": null, "raman_active": true, "kinetic_energy": "F 52%, N 38%"}, {"frequency_cm-1": 302, "symmetry": "B2g", "relative_intensity": null, "raman_active": true, "kinetic_energy": "F 52%, N 39%"}, {"frequency_cm-1": 309, "symmetry": "Ag", "relative_intensity": null, "raman_active": true, "kinetic_energy": "N 61%, F 23%, H 15%", "motion": "shifts NH₄ groups"}, {"frequency_cm-1": 334, "symmetry": "B1u (∥ c)", "relative_intensity": 6, "raman_active": false, "kinetic_energy": "F 77%, N 15%"}, {"frequency_cm-1": 365, "symmetry": "B3u (∥ a)", "relative_intensity": 0, "raman_active": false, "kinetic_energy": "N 47%, F 41%", "motion": "shifts NH₄ groups"}, {"frequency_cm-1": 397, "symmetry": "B2g", "relative_intensity": null, "raman_active": true, "kinetic_energy": "F 59%, N 30%"}, {"frequency_cm-1": 528, "symmetry": "Ag", "relative_intensity": null, "raman_active": true, "kinetic_energy": "H 95%", "motion": "turns NH₄ groups"}, {"frequency_cm-1": 530, "symmetry": "B3u (∥ a)", "relative_intensity": 0, "raman_active": false, "kinetic_energy": "H 94%", "motion": "turns NH₄ groups"}, {"frequency_cm-1": 544, "symmetry": "B1u (∥ c)", "relative_intensity": 0, "raman_active": false, "kinetic_energy": "H 93%", "motion": "turns NH₄ groups"}, {"frequency_cm-1": 544, "symmetry": "B2g", "relative_intensity": null, "raman_active": true, "kinetic_energy": "H 96%", "motion": "turns NH₄ groups"}, {"frequency_cm-1": 578, "symmetry": "Au", "relative_intensity": null, "raman_active": false, "kinetic_energy": "H 98%", "motion": "turns NH₄ groups"}, {"frequency_cm-1": 581, "symmetry": "B2u (∥ b)", "relative_intensity": 0, "raman_active": false, "kinetic_energy": "H 98%", "motion": "turns NH₄ groups"}, {"frequency_cm-1": 581, "symmetry": "B3g", "relative_intensity": null, "raman_active": true, "kinetic_energy": "H 98%", "motion": "turns NH₄ groups"}, {"frequency_cm-1": 585, "symmetry": "B1g", "relative_intensity": null, "raman_active": true, "kinetic_energy": "H 98%", "motion": "turns NH₄ groups"}, {"frequency_cm-1": 659, "symmetry": "B2u (∥ b)", "relative_intensity": 0, "raman_active": false, "kinetic_energy": "H 99%", "motion": "turns NH₄ groups"}, {"frequency_cm-1": 660, "symmetry": "Au", "relative_intensity": null, "raman_active": false, "kinetic_energy": "H 100%", "motion": "turns NH₄ groups"}, {"frequency_cm-1": 662, "symmetry": "B1g", "relative_intensity": null, "raman_active": true, "kinetic_energy": "H 99%", "motion": "turns NH₄ groups"}, {"frequency_cm-1": 663, "symmetry": "B3g", "relative_intensity": null, "raman_active": true, "kinetic_energy": "H 100%", "motion": "turns NH₄ groups"}, {"frequency_cm-1": 1422, "symmetry": "B3u (∥ a)", "relative_intensity": 2, "raman_active": false, "kinetic_energy": "H 90%", "motion": "bends NH₄ groups"}, {"frequency_cm-1": 1427, "symmetry": "B1u (∥ c)", "relative_intensity": 5, "raman_active": false, "kinetic_energy": "H 88%", "motion": "bends NH₄ groups"}, {"frequency_cm-1": 1443, "symmetry": "Ag", "relative_intensity": null, "raman_active": true, "kinetic_energy": "H 91%", "motion": "bends NH₄ groups"}, {"frequency_cm-1": 1454, "symmetry": "B2g", "relative_intensity": null, "raman_active": true, "kinetic_energy": "H 90%", "motion": "bends NH₄ groups"}, {"frequency_cm-1": 1517, "symmetry": "B1g", "relative_intensity": null, "raman_active": true, "kinetic_energy": "H 91%", "motion": "bends NH₄ groups"}, {"frequency_cm-1": 1519, "symmetry": "B2u (∥ b)", "relative_intensity": 2, "raman_active": false, "kinetic_energy": "H 91%", "motion": "bends NH₄ groups"}, {"frequency_cm-1": 1523, "symmetry": "B3g", "relative_intensity": null, "raman_active": true, "kinetic_energy": "H 91%", "motion": "bends NH₄ groups"}, {"frequency_cm-1": 1526, "symmetry": "Au", "relative_intensity": null, "raman_active": false, "kinetic_energy": "H 91%", "motion": "bends NH₄ groups"}, {"frequency_cm-1": 1580, "symmetry": "B1u (∥ c)", "relative_intensity": 7, "raman_active": false, "kinetic_energy": "H 89%", "motion": "bends NH₄ groups"}, {"frequency_cm-1": 1587, "symmetry": "Ag", "relative_intensity": null, "raman_active": true, "kinetic_energy": "H 89%", "motion": "bends NH₄ groups"}, {"frequency_cm-1": 1588, "symmetry": "B3u (∥ a)", "relative_intensity": 4, "raman_active": false, "kinetic_energy": "H 89%", "motion": "bends NH₄ groups"}, {"frequency_cm-1": 1591, "symmetry": "B2g", "relative_intensity": null, "raman_active": true, "kinetic_energy": "H 89%", "motion": "bends NH₄ groups"}, {"frequency_cm-1": 1737, "symmetry": "Au", "relative_intensity": null, "raman_active": false, "kinetic_energy": "H 99%", "motion": "bends NH₄ groups"}, {"frequency_cm-1": 1742, "symmetry": "B2u (∥ b)", "relative_intensity": 3, "raman_active": false, "kinetic_energy": "H 100%", "motion": "bends NH₄ groups"}, {"frequency_cm-1": 1747, "symmetry": "B3g", "relative_intensity": null, "raman_active": true, "kinetic_energy": "H 99%", "motion": "bends NH₄ groups"}, {"frequency_cm-1": 1752, "symmetry": "B1g", "relative_intensity": null, "raman_active": true, "kinetic_energy": "H 100%", "motion": "bends NH₄ groups"}, {"frequency_cm-1": 1782, "symmetry": "B2g", "relative_intensity": null, "raman_active": true, "kinetic_energy": "H 100%", "motion": "bends NH₄ groups"}, {"frequency_cm-1": 1782, "symmetry": "Ag", "relative_intensity": null, "raman_active": true, "kinetic_energy": "H 100%", "motion": "bends NH₄ groups"}, {"frequency_cm-1": 1791, "symmetry": "B1u (∥ c)", "relative_intensity": 0, "raman_active": false, "kinetic_energy": "H 100%", "motion": "bends NH₄ groups"}, {"frequency_cm-1": 1791, "symmetry": "B3u (∥ a)", "relative_intensity": 0, "raman_active": false, "kinetic_energy": "H 100%", "motion": "bends NH₄ groups"}, {"frequency_cm-1": 2827, "symmetry": "Ag", "relative_intensity": null, "raman_active": true, "kinetic_energy": "H 91%", "motion": "stretches N–H antisymmetrically"}, {"frequency_cm-1": 2829, "symmetry": "B3u (∥ a)", "relative_intensity": 43, "raman_active": false, "kinetic_energy": "H 92%", "motion": "stretches N–H"}, {"frequency_cm-1": 2854, "symmetry": "B1u (∥ c)", "relative_intensity": 75, "raman_active": false, "kinetic_energy": "H 92%", "motion": "stretches N–H antisymmetrically"}, {"frequency_cm-1": 2871, "symmetry": "B3g", "relative_intensity": null, "raman_active": true, "kinetic_energy": "H 90%", "motion": "stretches N–H antisymmetrically"}, {"frequency_cm-1": 2871, "symmetry": "B1g", "relative_intensity": null, "raman_active": true, "kinetic_energy": "H 90%", "motion": "stretches N–H antisymmetrically"}, {"frequency_cm-1": 2871, "symmetry": "B2u (∥ b)", "relative_intensity": 100, "raman_active": false, "kinetic_energy": "H 90%", "motion": "stretches N–H antisymmetrically"}, {"frequency_cm-1": 2871, "symmetry": "Au", "relative_intensity": null, "raman_active": false, "kinetic_energy": "H 90%", "motion": "stretches N–H antisymmetrically"}, {"frequency_cm-1": 2900, "symmetry": "B2g", "relative_intensity": null, "raman_active": true, "kinetic_energy": "H 93%", "motion": "stretches N–H"}, {"frequency_cm-1": 2984, "symmetry": "Ag", "relative_intensity": null, "raman_active": true, "kinetic_energy": "H 96%", "motion": "stretches N–H"}, {"frequency_cm-1": 2988, "symmetry": "B2g", "relative_intensity": null, "raman_active": true, "kinetic_energy": "H 96%", "motion": "stretches N–H"}, {"frequency_cm-1": 2999, "symmetry": "B1u (∥ c)", "relative_intensity": 26, "raman_active": false, "kinetic_energy": "H 97%", "motion": "stretches N–H"}, {"frequency_cm-1": 3023, "symmetry": "B3u (∥ a)", "relative_intensity": 5, "raman_active": false, "kinetic_energy": "H 96%", "motion": "stretches N–H"}, {"frequency_cm-1": 3240, "symmetry": "Ag", "relative_intensity": null, "raman_active": true, "kinetic_energy": "H 93%", "motion": "stretches N–H"}, {"frequency_cm-1": 3248, "symmetry": "B3u (∥ a)", "relative_intensity": 27, "raman_active": false, "kinetic_energy": "H 93%", "motion": "stretches N–H antisymmetrically"}, {"frequency_cm-1": 3250, "symmetry": "B1u (∥ c)", "relative_intensity": 13, "raman_active": false, "kinetic_energy": "H 93%", "motion": "stretches N–H antisymmetrically"}, {"frequency_cm-1": 3253, "symmetry": "B2g", "relative_intensity": null, "raman_active": true, "kinetic_energy": "H 93%", "motion": "stretches N–H antisymmetrically"}]}, "ground_state": {"method": "r²SCAN", "program": "dft", "energy_above_hull_meV_per_atom": 0, "magnetic_order": "none"}, "notes_on_the_results": {"notes": ["The Born charges, as means over directions and each element's atoms, are 1.28 for Cs, −0.93 for N, 0.56 for H and −1.30 for F. A line's dipole needn't follow from the mean Born charges, since their principal values run from 0.19 to 1.31 for H and from −1.65 to −0.94 for F."]}, "run_times": {"this_property": ["r²SCAN DFPT Γ-point phonons, permittivity and Born charges with their ground state (32 atoms, 24 k-points, further k-points of its own for the field's response): 57 s on 16 vCPUs (AMD EPYC)."]}}